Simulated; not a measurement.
{"formula": "La2ZnHfO6", "space_group": "R-3", "property": "relaxed structure and formation energy", "method": {"name": "r²SCAN", "program": "dft", "known_error": "On oxides and halides in our tests, it missed measured formation enthalpies by 0.07 eV per atom and volumes by 1% on average. Its competing phases and elements may have used one too. Put on one zero, their energies agreed within 0.13 meV per atom in nine of ten, but about one magnetic run in fifty ended in another state."}, "notes": ["A learned potential took the relaxation's first steps, and DFT finished it. No distortion of lower symmetry was looked for, except any that an order of spins or orbitals brings, so the crystal may be unstable against one.", "The values with spin–orbit coupling rest on a further run, with no atom moved. All the others leave it out.", "The hull is built from a list of measured and predicted phases of these elements, in the same method. Most of those were relaxed by a learned potential and then loosely by DFT, which in a few left the potential's cell as it was.", "In our tests the cohesive energies of 22 transition metals missed by 0.4 eV per atom on average, and a compound carries its elements' errors in proportion.", "Through its 9 O, La shares faces with 1 Zn and 1 Hf, edges with 6 La, 3 Zn and 3 Hf, and corners with 6 La. Through its 6 O, Zn shares faces with 2 La, edges with 6 La, and corners with 6 Hf. Through its 6 O, Hf shares faces with 2 La, edges with 6 La, and corners with 6 Zn.", "Our list of phases has no other structure of this formula, so none was compared.", "The gap in r²SCAN is typically 20 to 30% too narrow, by our tests."], "structure": {"cell": {"a": 5.762, "c": 13.77}, "sites": [["La", "6c", 0, 0, 0.2475], ["Zn", "3a", 0, 0, 0], ["Hf", "3b", 0, 0, 0.5], ["O", "18f", 0.0039, 0.4127, 0.2495]], "relaxed_in": "r²SCAN", "before_relaxation": {"source": "a calculated one from the Alexandria database", "space_group": "R-3", "cell": {"a": 5.802, "c": 13.888}, "sites": [["La", "6c", 0, 0, 0.2474], ["Zn", "3a", 0, 0, 0], ["Hf", "3b", 0, 0, 0.5], ["O", "18f", 0.0059, 0.4097, 0.2491]]}}, "values": {"formation_energy_eV_per_atom": -3.314, "energy_above_hull_meV_per_atom": 50, "cohesive_energy_eV_per_atom": 6.59, "band_gap_eV": 4.44, "gap_is_direct": true, "least_direct_gap_eV": 4.44, "density_g_per_cm3": 7.77, "volume_Å3_per_atom": 13.2, "magnetic_order": "none", "formation_energy_with_spin_orbit_eV_per_atom": -3.314, "band_gap_with_spin_orbit_eV": 4.41, "least_direct_gap_with_spin_orbit_eV": 4.41, "dimensions_of_bonding": 3, "is_polar": false, "nearest_neighbours_Å": {"Hf–O": 2.07, "Zn–O": 2.1, "La–O": 2.37}, "neighbours": {"La": "9 O (3 at 2.37, 3 at 2.86 and 3 at 2.90 Å) [3 more O at 3.40 Å]", "Zn": "6 O at 2.10 Å [ZnO₆ octahedron]", "Hf": "6 O at 2.07 Å [HfO₆ octahedron]", "O": "1 Hf at 2.07 Å, 1 Zn at 2.10 Å (Hf–O–Zn 151°) and 3 La (1 at 2.37, 1 at 2.86 and 1 at 2.90 Å)"}, "shortest_distances_of_other_pairs_Å": {"La–Zn": 3.41, "La–Hf": 3.48}, "lowest_mixture_of_other_formulas": [{"formula": "La2Hf2O7", "space_group": "Fd-3m", "share_of_atoms": 0.55, "formation_energy_eV_per_atom": -3.848, "structure_is_from": "the Materials Project"}, {"formula": "La2O3", "space_group": "P-3m1", "share_of_atoms": 0.25, "formation_energy_eV_per_atom": -3.683, "structure_is_from": "the Materials Project"}, {"formula": "ZnO", "space_group": "P6_3mc", "share_of_atoms": 0.2, "formation_energy_eV_per_atom": -1.636, "structure_is_from": "the Materials Project"}], "energy_above_that_mixture_meV_per_atom": 50}, "notes_on_the_results": {"notes": ["The formation energy is relative to double hcp La, hcp Zn, hcp Hf and O₂ molecules.", "No moments survive from a start with parallel spins.", "The band gap is direct, at the zone-boundary point k = (0.5, 0, 0.5). Here k is in the reciprocal axes of the conventional cell."]}, "run_times": {"relaxation_and_ground_state": ["The learned potential PET-MAD, first guess at the structure, which DFT may not use (10 atoms): 16 s on 4 vCPUs (AMD EPYC).", "r²SCAN single point, 3 runs (10 atoms): from 8 s (4×4×4 k-mesh) to 15 s (7×7×7 k-mesh) on 4 vCPUs (AMD EPYC), summing to 34 s.", "r²SCAN relaxation (10 atoms, 4×4×4 k-mesh, 6 steps): 11 s on 4 vCPUs (AMD EPYC).", "r²SCAN single point with band energies, 3 runs (10 atoms, 4×4×4 k-mesh): from 9 s (bands at 19 k-points) to 11 s (bands at 89 k-points) on 4 vCPUs (AMD EPYC), summing to 30 s.", "r²SCAN+SOC single point with band energies (10 atoms, 4×4×4 k-mesh, bands at 8 k-points): 17 s on 4 vCPUs (AMD EPYC).", "Together these used 7.2 vCPU-minutes."]}}